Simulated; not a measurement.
{"material": "amorphous Lu₀.₅Sr₀.₅O₀.₉₁N₀.₂₃ on 4H-SiC", "family": "amorphous insulators on GaN and silicon carbide", "design": {"channel": "4H-SiC", "host": "Lu", "guest": "Sr", "share": 0.5, "nitrogen": 0.2}, "what": "one periodic stack of amorphous Lu₀.₅Sr₀.₅O₀.₉₁N₀.₂₃ and 4H-SiC(0001), with two interfaces", "formula": "Lu22Sr22C120H24N12O49Si120", "method": "Quenched from the melt with the learned potential PET-MAD, and partly relaxed in r²SCAN with the channel's inner planes held. The barriers use this stack's line-up, HSE06 edges for the channel, and dielectric-dependent PBE0 edges for the vibrating glass. The channel is two mirrored halves, whose backs are capped with hydrogen and face each other across a gap.", "check_against_measurements": {"summary": "Barriers for holes were compared with 18 photoemission values from three groups, mostly of simple oxides on GaN. A change of insulator within one group's values was 0.63 eV off, against 1.03 eV for predicting no change, but among the metal oxides alone it was hardly better than predicting no change. Barriers for electrons failed the same check (1.6 eV off, no better than no change), and oxynitrides, the interface's own dipole and the other properties are unchecked.", "properties": {"barrier for holes": {"bar": "missed, with an error in a change of 0.63 eV, where 0.5 was allowed and predicting no change gives 1.03", "least_change_taken_as_resolved": "0.65 eV"}}, "failed": {"barrier for electrons": "an error in a change of 1.63 eV, against a bar of 0.50 and 1.60 for predicting no change"}}, "known_limit": "Against 12 measured cases on GaN and SiC, ten of this method's conduction edges were within about 0.8 eV, as often high as low. MgO's was about 3 eV too low, and that of an oxide of Al and Ti 1.5 eV too high. So a change in the barrier for electrons between insulators was no better than predicting none.", "caveats": ["By our own rule, a cell is partly crystallised if its cations' strongest Bragg peak is over half a perfect crystal's. Glassy ones have 0.15 to 0.4 of it, and some lie between.", "The hybrid's gaps of these glasses can miss those of real films by about 2 eV either way. Silica's is 9.9 eV against a measured 8.9 (Afanas'ev and Stesmans, 2000), and MgO's barriers on GaN are 2.3 eV for holes and 0.1 for electrons, against a measured 1.2 and 2.8 (Supardan and colleagues, 2019)."], "quench_ps": 13.8, "partly_crystallised": false, "strongest_bragg_peak_of_the_cations": 0.291, "barriers_ev": {"electrons": -0.511, "holes": 0.392}, "r2scan_gap_at_one_k_point_ev": 0.83, "largest_force_left_ev_angstrom": 0.163, "structure_from_learned_potential": {"lattice_angstrom": [[9.228, 5.328, 0.0], [-9.228, 5.328, 0.0], [0.0, 0.0, 48.152]], "sites_fractional": [["Si", 0.0037, 0.5028, 0.5716], ["Si", 0.1592, 0.8401, 0.5681], ["Si", 0.001, 0.0073, 0.5722], ["Si", 0.1745, 0.3388, 0.5714], ["Si", 0.3342, 0.6672, 0.5667], ["Si", 0.339, 0.1694, 0.5713], ["Si", 0.5013, 0.4993, 0.5683], ["Si", 0.6569, 0.8282, 0.5703], ["Si", 0.4869, 0.9891, 0.5681], ["Si", 0.668, 0.3404, 0.5687], ["Si", 0.8306, 0.675, 0.5689], ["Si", 0.8295, 0.1638, 0.5718], ["C", 0.1653, 0.6704, 0.5565], ["C", 0.3298, 0.0021, 0.5553], ["C", 0.1719, 0.1713, 0.5577], ["C", 0.3346, 0.5001, 0.5554], ["C", 0.498, 0.8331, 0.5543], ["C", 0.5006, 0.3338, 0.5555], ["C", 0.6627, 0.6667, 0.5552], ["C", 0.8288, 0.999, 0.5574], ["C", 0.6619, 0.1654, 0.5579], ["C", 0.8367, 0.5052, 0.5568], ["C", 0.9953, 0.839, 0.5553], ["C", 0.0006, 0.3327, 0.5582], ["Si", 0.1664, 0.6671, 0.5171], ["Si", 0.3326, 0.0009, 0.5167], ["Si", 0.1676, 0.1674, 0.5181], ["Si", 0.3333, 0.4999, 0.5167], ["Si", 0.4999, 0.8332, 0.5161], ["Si", 0.4996, 0.333, 0.5168], ["Si", 0.6662, 0.667, 0.5167], ["Si", 0.8327, 0.9998, 0.518], ["Si", 0.6661, 0.1662, 0.5177], ["Si", 0.8345, 0.5011, 0.5174], ["Si", 0.9989, 0.8348, 0.5169], ["Si", 1.0, 0.3326, 0.5181], ["C", 0.1667, 0.5, 0.5039], ["C", 0.3333, 0.8333, 0.5039], ["C", 0.1667, 1.0, 0.5039], ["C", 0.3333, 0.3333, 0.5039], ["C", 0.5, 0.6667, 0.5039], ["C", 0.5, 0.1667, 0.5039], ["C", 0.6667, 0.5, 0.5039], ["C", 0.8333, 0.8333, 0.5039], ["C", 0.6667, 1.0, 0.5039], ["C", 0.8333, 0.3333, 0.5039], ["C", 0.0, 0.6667, 0.5039], ["C", 0.0, 0.1667, 0.5039], ["Si", 0.1667, 0.5, 0.4645], ["Si", 0.3333, 0.8333, 0.4645], ["Si", 0.1667, 1.0, 0.4645], ["Si", 0.3333, 0.3333, 0.4645], ["Si", 0.5, 0.6667, 0.4645], ["Si", 0.5, 0.1667, 0.4645], ["Si", 0.6667, 0.5, 0.4645], ["Si", 0.8333, 0.8333, 0.4645], ["Si", 0.6667, 1.0, 0.4645], ["Si", 0.8333, 0.3333, 0.4645], ["Si", 0.0, 0.6667, 0.4645], ["Si", 0.0, 0.1667, 0.4645], ["C", 0.1667, 0.6667, 0.4514], ["C", 0.3333, 0.0, 0.4514], ["C", 0.1667, 0.1667, 0.4514], ["C", 0.3333, 0.5, 0.4514], ["C", 0.5, 0.8333, 0.4514], ["C", 0.5, 0.3333, 0.4514], ["C", 0.6667, 0.6667, 0.4514], ["C", 0.8333, 0.0, 0.4514], ["C", 0.6667, 0.1667, 0.4514], ["C", 0.8333, 0.5, 0.4514], ["C", 0.0, 0.8333, 0.4514], ["C", 0.0, 0.3333, 0.4514], ["Si", 0.1667, 0.6667, 0.4122], ["Si", 0.3333, 0.0, 0.4122], ["Si", 0.1667, 0.1667, 0.4122], ["Si", 0.3333, 0.5, 0.4122], ["Si", 0.5, 0.8333, 0.4122], ["Si", 0.5, 0.3333, 0.4122], ["Si", 0.6667, 0.6667, 0.4122], ["Si", 0.8333, 0.0, 0.4122], ["Si", 0.6667, 0.1667, 0.4122], ["Si", 0.8333, 0.5, 0.4122], ["Si", 0.0, 0.8333, 0.4122], ["Si", 0.0, 0.3333, 0.4122], ["C", 1.0, 0.5, 0.3993], ["C", 0.1667, 0.8333, 0.3993], ["C", 0.0, 0.0, 0.3993], ["C", 0.1667, 0.3333, 0.3993], ["C", 0.3333, 0.6667, 0.3993], ["C", 0.3333, 0.1667, 0.3993], ["C", 0.5, 0.5, 0.3993], ["C", 0.6667, 0.8333, 0.3993], ["C", 0.5, 1.0, 0.3993], ["C", 0.6667, 0.3333, 0.3993], ["C", 0.8333, 0.6667, 0.3993], ["C", 0.8333, 0.1667, 0.3993], ["Si", 1.0, 0.5, 0.36], ["Si", 0.1667, 0.8333, 0.36], ["Si", 0.0, 0.0, 0.36], ["Si", 0.1667, 0.3333, 0.36], ["Si", 0.3333, 0.6667, 0.36], ["Si", 0.3333, 0.1667, 0.36], ["Si", 0.5, 0.5, 0.36], ["Si", 0.6667, 0.8333, 0.36], ["Si", 0.5, 1.0, 0.36], ["Si", 0.6667, 0.3333, 0.36], ["Si", 0.8333, 0.6667, 0.36], ["Si", 0.8333, 0.1667, 0.36], ["C", 0.1667, 0.6667, 0.3469], ["C", 0.3333, 0.0, 0.3469], ["C", 0.1667, 0.1667, 0.3469], ["C", 0.3333, 0.5, 0.3469], ["C", 0.5, 0.8333, 0.3469], ["C", 0.5, 0.3333, 0.3469], ["C", 0.6667, 0.6667, 0.3469], ["C", 0.8333, 0.0, 0.3469], ["C", 0.6667, 0.1667, 0.3469], ["C", 0.8333, 0.5, 0.3469], ["C", 0.0, 0.8333, 0.3469], ["C", 0.0, 0.3333, 0.3469], ["H", 0.1667, 0.6667, 0.3246], ["H", 0.3333, 0.0, 0.3246], ["H", 0.1667, 0.1667, 0.3246], ["H", 0.3333, 0.5, 0.3246], ["H", 0.5, 0.8333, 0.3246], ["H", 0.5, 0.3333, 0.3246], ["H", 0.6667, 0.6667, 0.3246], ["H", 0.8333, 0.0, 0.3246], ["H", 0.6667, 0.1667, 0.3246], ["H", 0.8333, 0.5, 0.3246], ["H", 0.0, 0.8333, 0.3246], ["H", 0.0, 0.3333, 0.3246], ["Si", 0.9992, 0.5015, 0.9983], ["Si", 0.1664, 0.8353, 0.9993], ["Si", 0.001, 0.0013, 0.9993], ["Si", 0.1708, 0.3368, 0.9973], ["Si", 0.3316, 0.6673, 0.9997], ["Si", 0.3334, 0.1649, 0.0064], ["Si", 0.501, 0.4965, 0.9992], ["Si", 0.6678, 0.8343, 0.9989], ["Si", 0.4993, 0.0017, 0.9994], ["Si", 0.667, 0.3317, 0.0014], ["Si", 0.835, 0.6675, 0.9987], ["Si", 0.8347, 0.1706, 0.9998], ["C", 0.1648, 0.6682, 0.0127], ["C", 0.333, 0.9975, 0.0139], ["C", 0.1659, 0.1671, 0.013], ["C", 0.3365, 0.5011, 0.0124], ["C", 0.501, 0.8353, 0.0124], ["C", 0.5011, 0.3333, 0.0142], ["C", 0.6673, 0.6659, 0.012], ["C", 0.8349, 0.002, 0.0124], ["C", 0.6665, 0.1657, 0.0136], ["C", 0.8331, 0.5012, 0.0127], ["C", 0.9995, 0.8343, 0.0125], ["C", 0.0025, 0.3358, 0.0122], ["Si", 0.1658, 0.6665, 0.0518], ["Si", 0.3332, 0.9987, 0.0531], ["Si", 0.1658, 0.1669, 0.0526], ["Si", 0.3338, 0.5003, 0.0517], ["Si", 0.5005, 0.8337, 0.0518], ["Si", 0.5004, 0.334, 0.0533], ["Si", 0.6666, 0.6666, 0.0517], ["Si", 0.8335, 0.0003, 0.0518], ["Si", 0.667, 0.1662, 0.0524], ["Si", 0.8339, 0.5007, 0.052], ["Si", 0.9994, 0.833, 0.0519], ["Si", 0.0009, 0.3343, 0.0516], ["C", 0.1667, 0.5, 0.0652], ["C", 0.3333, 0.8333, 0.0652], ["C", 0.1667, 1.0, 0.0652], ["C", 0.3333, 0.3333, 0.0652], ["C", 0.5, 0.6667, 0.0652], ["C", 0.5, 0.1667, 0.0652], ["C", 0.6667, 0.5, 0.0652], ["C", 0.8333, 0.8333, 0.0652], ["C", 0.6667, 1.0, 0.0652], ["C", 0.8333, 0.3333, 0.0652], ["C", 0.0, 0.6667, 0.0652], ["C", 0.0, 0.1667, 0.0652], ["Si", 0.1667, 0.5, 0.1046], ["Si", 0.3333, 0.8333, 0.1046], ["Si", 0.1667, 1.0, 0.1046], ["Si", 0.3333, 0.3333, 0.1046], ["Si", 0.5, 0.6667, 0.1046], ["Si", 0.5, 0.1667, 0.1046], ["Si", 0.6667, 0.5, 0.1046], ["Si", 0.8333, 0.8333, 0.1046], ["Si", 0.6667, 1.0, 0.1046], ["Si", 0.8333, 0.3333, 0.1046], ["Si", 0.0, 0.6667, 0.1046], ["Si", 0.0, 0.1667, 0.1046], ["C", 0.1667, 0.6667, 0.1177], ["C", 0.3333, 0.0, 0.1177], ["C", 0.1667, 0.1667, 0.1177], ["C", 0.3333, 0.5, 0.1177], ["C", 0.5, 0.8333, 0.1177], ["C", 0.5, 0.3333, 0.1177], ["C", 0.6667, 0.6667, 0.1177], ["C", 0.8333, 0.0, 0.1177], ["C", 0.6667, 0.1667, 0.1177], ["C", 0.8333, 0.5, 0.1177], ["C", 0.0, 0.8333, 0.1177], ["C", 0.0, 0.3333, 0.1177], ["Si", 0.1667, 0.6667, 0.1569], ["Si", 0.3333, 0.0, 0.1569], ["Si", 0.1667, 0.1667, 0.1569], ["Si", 0.3333, 0.5, 0.1569], ["Si", 0.5, 0.8333, 0.1569], ["Si", 0.5, 0.3333, 0.1569], ["Si", 0.6667, 0.6667, 0.1569], ["Si", 0.8333, 0.0, 0.1569], ["Si", 0.6667, 0.1667, 0.1569], ["Si", 0.8333, 0.5, 0.1569], ["Si", 0.0, 0.8333, 0.1569], ["Si", 0.0, 0.3333, 0.1569], ["C", 1.0, 0.5, 0.1698], ["C", 0.1667, 0.8333, 0.1698], ["C", 0.0, 0.0, 0.1698], ["C", 0.1667, 0.3333, 0.1698], ["C", 0.3333, 0.6667, 0.1698], ["C", 0.3333, 0.1667, 0.1698], ["C", 0.5, 0.5, 0.1698], ["C", 0.6667, 0.8333, 0.1698], ["C", 0.5, 1.0, 0.1698], ["C", 0.6667, 0.3333, 0.1698], ["C", 0.8333, 0.6667, 0.1698], ["C", 0.8333, 0.1667, 0.1698], ["Si", 1.0, 0.5, 0.2092], ["Si", 0.1667, 0.8333, 0.2092], ["Si", 0.0, 0.0, 0.2092], ["Si", 0.1667, 0.3333, 0.2092], ["Si", 0.3333, 0.6667, 0.2092], ["Si", 0.3333, 0.1667, 0.2092], ["Si", 0.5, 0.5, 0.2092], ["Si", 0.6667, 0.8333, 0.2092], ["Si", 0.5, 1.0, 0.2092], ["Si", 0.6667, 0.3333, 0.2092], ["Si", 0.8333, 0.6667, 0.2092], ["Si", 0.8333, 0.1667, 0.2092], ["C", 0.1667, 0.6667, 0.2223], ["C", 0.3333, 0.0, 0.2223], ["C", 0.1667, 0.1667, 0.2223], ["C", 0.3333, 0.5, 0.2223], ["C", 0.5, 0.8333, 0.2223], ["C", 0.5, 0.3333, 0.2223], ["C", 0.6667, 0.6667, 0.2223], ["C", 0.8333, 0.0, 0.2223], ["C", 0.6667, 0.1667, 0.2223], ["C", 0.8333, 0.5, 0.2223], ["C", 0.0, 0.8333, 0.2223], ["C", 0.0, 0.3333, 0.2223], ["H", 0.1667, 0.6667, 0.2445], ["H", 0.3333, 0.0, 0.2445], ["H", 0.1667, 0.1667, 0.2445], ["H", 0.3333, 0.5, 0.2445], ["H", 0.5, 0.8333, 0.2445], ["H", 0.5, 0.3333, 0.2445], ["H", 0.6667, 0.6667, 0.2445], ["H", 0.8333, 0.0, 0.2445], ["H", 0.6667, 0.1667, 0.2445], ["H", 0.8333, 0.5, 0.2445], ["H", 0.0, 0.8333, 0.2445], ["H", 0.0, 0.3333, 0.2445], ["O", 0.2556, 0.5775, 0.9106], ["O", 0.9406, 0.517, 0.8512], ["O", 0.668, 0.3505, 0.603], ["N", 0.185, 0.335, 0.9628], ["O", 0.7342, 0.4419, 0.7147], ["O", 0.7172, 0.663, 0.8383], ["O", 0.6558, 0.3243, 0.9678], ["O", 0.5215, 0.5416, 0.6584], ["Sr", 0.5073, 0.3705, 0.8744], ["Sr", 0.8152, 0.283, 0.873], ["O", 0.7241, 0.4547, 0.7759], ["Lu", 0.3085, 0.1354, 0.7089], ["Sr", 0.323, 0.8239, 0.9312], ["N", 0.6494, 0.3132, 0.9083], ["O", 0.3649, 0.1751, 0.6052], ["Lu", 0.2644, 0.9939, 0.8704], ["Sr", 0.3054, 0.2232, 0.9438], ["Sr", 0.1643, 0.007, 0.6376], ["Lu", 0.8282, 0.0093, 0.938], ["O", 0.09, 0.114, 0.7177], ["O", 0.8246, 0.1728, 0.9658], ["Lu", 0.4969, 0.3538, 0.6363], ["O", 0.3861, 0.8687, 0.8669], ["O", 0.9588, 0.2326, 0.9113], ["Sr", 0.759, 0.67, 0.6795], ["Lu", 0.8105, 0.9627, 0.6257], ["O", 0.5882, 0.121, 0.6631], ["Lu", 0.7538, 0.304, 0.6847], ["O", 0.3874, 0.3657, 0.7297], ["Lu", 0.618, 0.147, 0.6208], ["Sr", 0.1934, 0.621, 0.8658], ["Sr", 0.1093, 0.3366, 0.8184], ["Lu", 0.0143, 0.3288, 0.6273], ["O", 0.3281, 0.2306, 0.668], ["O", 0.9625, 0.8744, 0.7866], ["Lu", 0.6525, 0.1651, 0.9391], ["O", 0.1716, 0.8558, 0.9656], ["Sr", 0.9877, 0.8491, 0.739], ["Lu", 0.0921, 0.4226, 0.9373], ["O", 0.8103, 0.9408, 0.67], ["Sr", 0.8856, 0.705, 0.8755], ["Sr", 0.891, 0.4067, 0.748], ["O", 0.1277, 0.8206, 0.9036], ["Lu", 0.2864, 0.8733, 0.7495], ["O", 0.3235, 0.6687, 0.9666], ["Sr", 0.4811, 0.2745, 0.7929], ["Lu", 0.5348, 0.6425, 0.8173], ["Lu", 0.4614, 0.6329, 0.6265], ["O", 0.288, 0.9293, 0.703], ["O", 0.9928, 0.5024, 0.9647], ["Lu", 0.922, 0.1285, 0.6948], ["N", 0.6246, 0.808, 0.605], ["O", 0.8425, 0.669, 0.9639], ["O", 0.2189, 0.2159, 0.7991], ["O", 0.199, 0.3662, 0.6052], ["O", 0.7093, 0.4253, 0.6547], ["O", 0.0023, 0.7198, 0.6585], ["Lu", 0.1962, 0.2412, 0.7559], ["O", 0.5112, 0.476, 0.9651], ["O", 0.4865, 0.0132, 0.9658], ["N", 0.9854, 0.3366, 0.6736], ["O", 0.734, 0.7249, 0.7283], ["Sr", 0.6563, 0.8579, 0.7591], ["Sr", 0.2452, 0.7417, 0.6236], ["O", 0.0927, 0.3665, 0.767], ["Lu", 0.0385, 0.1231, 0.8857], ["O", 0.0852, 0.6734, 0.7401], ["O", 0.8198, 0.6839, 0.6022], ["O", 0.3461, 0.6765, 0.6622], ["Sr", 0.608, 0.8399, 0.8773], ["Lu", 0.4369, 0.924, 0.8236], ["Sr", 0.3059, 0.4382, 0.686], ["O", 0.0061, 0.0033, 0.9648], ["N", 0.0179, 0.5102, 0.6071], ["Lu", 0.1867, 0.9924, 0.8032], ["Lu", 0.8753, 0.5668, 0.6272], ["O", 0.6751, 0.8356, 0.9652], ["Sr", 0.9021, 0.6301, 0.8084], ["O", 0.4383, 0.8075, 0.7389], ["N", 0.2817, 0.075, 0.7563], ["Sr", 0.1324, 0.6628, 0.6905], ["Sr", 0.48, 0.6394, 0.9364], ["O", 0.6222, 0.5815, 0.9052], ["O", 0.9429, 0.1617, 0.8509], ["O", 0.7596, 0.1416, 0.7161], ["Sr", 0.8661, 0.9421, 0.8241], ["O", 0.1478, 0.8518, 0.6011], ["N", 0.4061, 0.1112, 0.8328], ["Sr", 0.2874, 0.6127, 0.7725], ["O", 0.3243, 0.5457, 0.8338], ["O", 0.4613, 0.9619, 0.6017], ["Lu", 0.6859, 0.4869, 0.9375], ["O", 0.6321, 0.9771, 0.9166], ["Sr", 0.5201, 0.912, 0.6914], ["Lu", 0.6186, 0.5116, 0.7434], ["O", 0.5156, 0.5872, 0.7755], ["N", 0.9028, 0.9192, 0.9057], ["O", 0.0753, 0.9257, 0.8462], ["N", 0.8164, 0.16, 0.6082], ["O", 0.4953, 0.4871, 0.6022], ["N", 0.2537, 0.8219, 0.7957], ["Lu", 0.0061, 0.8394, 0.9375], ["N", 0.6065, 0.867, 0.8146], ["O", 0.2628, 0.1751, 0.8925], ["N", 0.0062, 0.0265, 0.6068]]}, "structure_after_r2scan": {"lattice_angstrom": [[9.228, 5.328, 0.0], [-9.228, 5.328, 0.0], [0.0, 0.0, 48.152]], "sites_fractional": [["Si", 0.0014, 0.4967, 0.5714], ["Si", 0.1604, 0.8402, 0.5688], ["Si", 0.9972, 0.0055, 0.5728], ["Si", 0.1728, 0.3362, 0.5703], ["Si", 0.3339, 0.6668, 0.5598], ["Si", 0.3345, 0.1666, 0.5707], ["Si", 0.5028, 0.4972, 0.5684], ["Si", 0.6601, 0.8273, 0.5712], ["Si", 0.4885, 0.993, 0.5688], ["Si", 0.6652, 0.3359, 0.568], ["Si", 0.8318, 0.67, 0.5698], ["Si", 0.8291, 0.163, 0.571], ["C", 0.1654, 0.6683, 0.557], ["C", 0.3294, 0.0004, 0.5555], ["C", 0.1684, 0.1684, 0.5575], ["C", 0.3359, 0.5002, 0.5554], ["C", 0.4997, 0.8341, 0.555], ["C", 0.4983, 0.3316, 0.5553], ["C", 0.6646, 0.6656, 0.5561], ["C", 0.8278, 0.9972, 0.5573], ["C", 0.6617, 0.164, 0.5571], ["C", 0.8362, 0.5019, 0.5568], ["C", 0.9954, 0.8369, 0.5563], ["C", 0.0008, 0.3311, 0.5574], ["Si", 0.1655, 0.6669, 0.5163], ["Si", 0.3325, 0.0012, 0.5169], ["Si", 0.1662, 0.1662, 0.518], ["Si", 0.3339, 0.4991, 0.5157], ["Si", 0.5013, 0.8345, 0.5157], ["Si", 0.4997, 0.3327, 0.5167], ["Si", 0.6672, 0.6669, 0.5172], ["Si", 0.8327, 0.9991, 0.518], ["Si", 0.6657, 0.1661, 0.5175], ["Si", 0.834, 0.5001, 0.5175], ["Si", 0.9989, 0.8351, 0.5174], ["Si", 0.9992, 0.3316, 0.5178], ["C", 0.1667, 0.5, 0.5039], ["C", 0.3333, 0.8333, 0.5039], ["C", 0.1667, 1.0, 0.5039], ["C", 0.3333, 0.3333, 0.5039], ["C", 0.5, 0.6667, 0.5039], ["C", 0.5, 0.1667, 0.5039], ["C", 0.6667, 0.5, 0.5039], ["C", 0.8333, 0.8333, 0.5039], ["C", 0.6667, 1.0, 0.5039], ["C", 0.8333, 0.3333, 0.5039], ["C", 0.0, 0.6667, 0.5039], ["C", 0.0, 0.1667, 0.5039], ["Si", 0.1667, 0.5, 0.4645], ["Si", 0.3333, 0.8333, 0.4645], ["Si", 0.1667, 1.0, 0.4645], ["Si", 0.3333, 0.3333, 0.4645], ["Si", 0.5, 0.6667, 0.4645], ["Si", 0.5, 0.1667, 0.4645], ["Si", 0.6667, 0.5, 0.4645], ["Si", 0.8333, 0.8333, 0.4645], ["Si", 0.6667, 1.0, 0.4645], ["Si", 0.8333, 0.3333, 0.4645], ["Si", 0.0, 0.6667, 0.4645], ["Si", 0.0, 0.1667, 0.4645], ["C", 0.1667, 0.6667, 0.4514], ["C", 0.3333, 0.0, 0.4514], ["C", 0.1667, 0.1667, 0.4514], ["C", 0.3333, 0.5, 0.4514], ["C", 0.5, 0.8333, 0.4514], ["C", 0.5, 0.3333, 0.4514], ["C", 0.6667, 0.6667, 0.4514], ["C", 0.8333, 0.0, 0.4514], ["C", 0.6667, 0.1667, 0.4514], ["C", 0.8333, 0.5, 0.4514], ["C", 0.0, 0.8333, 0.4514], ["C", 0.0, 0.3333, 0.4514], ["Si", 0.1667, 0.6667, 0.4122], ["Si", 0.3333, 0.0, 0.4122], ["Si", 0.1667, 0.1667, 0.4122], ["Si", 0.3333, 0.5, 0.4122], ["Si", 0.5, 0.8333, 0.4122], ["Si", 0.5, 0.3333, 0.4122], ["Si", 0.6667, 0.6667, 0.4122], ["Si", 0.8333, 0.0, 0.4122], ["Si", 0.6667, 0.1667, 0.4122], ["Si", 0.8333, 0.5, 0.4122], ["Si", 0.0, 0.8333, 0.4122], ["Si", 0.0, 0.3333, 0.4122], ["C", 1.0, 0.5, 0.3993], ["C", 0.1667, 0.8333, 0.3993], ["C", 0.0, 0.0, 0.3993], ["C", 0.1667, 0.3333, 0.3993], ["C", 0.3333, 0.6667, 0.3993], ["C", 0.3333, 0.1667, 0.3993], ["C", 0.5, 0.5, 0.3993], ["C", 0.6667, 0.8333, 0.3993], ["C", 0.5, 1.0, 0.3993], ["C", 0.6667, 0.3333, 0.3993], ["C", 0.8333, 0.6667, 0.3993], ["C", 0.8333, 0.1667, 0.3993], ["Si", 1.0, 0.5, 0.36], ["Si", 0.1667, 0.8333, 0.36], ["Si", 0.0, 0.0, 0.36], ["Si", 0.1667, 0.3333, 0.36], ["Si", 0.3333, 0.6667, 0.36], ["Si", 0.3333, 0.1667, 0.36], ["Si", 0.5, 0.5, 0.36], ["Si", 0.6667, 0.8333, 0.36], ["Si", 0.5, 1.0, 0.36], ["Si", 0.6667, 0.3333, 0.36], ["Si", 0.8333, 0.6667, 0.36], ["Si", 0.8333, 0.1667, 0.36], ["C", 0.1667, 0.6667, 0.3469], ["C", 0.3333, 0.0, 0.3469], ["C", 0.1667, 0.1667, 0.3469], ["C", 0.3333, 0.5, 0.3469], ["C", 0.5, 0.8333, 0.3469], ["C", 0.5, 0.3333, 0.3469], ["C", 0.6667, 0.6667, 0.3469], ["C", 0.8333, 0.0, 0.3469], ["C", 0.6667, 0.1667, 0.3469], ["C", 0.8333, 0.5, 0.3469], ["C", 0.0, 0.8333, 0.3469], ["C", 0.0, 0.3333, 0.3469], ["H", 0.1667, 0.6667, 0.3246], ["H", 0.3333, 0.0, 0.3246], ["H", 0.1667, 0.1667, 0.3246], ["H", 0.3333, 0.5, 0.3246], ["H", 0.5, 0.8333, 0.3246], ["H", 0.5, 0.3333, 0.3246], ["H", 0.6667, 0.6667, 0.3246], ["H", 0.8333, 0.0, 0.3246], ["H", 0.6667, 0.1667, 0.3246], ["H", 0.8333, 0.5, 0.3246], ["H", 0.0, 0.8333, 0.3246], ["H", 0.0, 0.3333, 0.3246], ["Si", 0.999, 0.5014, 0.9986], ["Si", 0.1665, 0.8354, 0.9991], ["Si", 0.9982, 0.9969, 0.9987], ["Si", 0.1719, 0.3387, 0.9969], ["Si", 0.3325, 0.6703, 0.0002], ["Si", 0.3344, 0.1648, 0.0104], ["Si", 0.5004, 0.4945, 0.0002], ["Si", 0.6627, 0.8287, 0.9986], ["Si", 0.5, 0.0014, 0.9989], ["Si", 0.667, 0.3299, 0.0009], ["Si", 0.8322, 0.6636, 0.999], ["Si", 0.8347, 0.1689, 0.9991], ["C", 0.1644, 0.6684, 0.0128], ["C", 0.3334, 0.9974, 0.0139], ["C", 0.1661, 0.166, 0.012], ["C", 0.3361, 0.5015, 0.0124], ["C", 0.5011, 0.836, 0.0128], ["C", 0.5016, 0.3314, 0.0148], ["C", 0.6663, 0.664, 0.0124], ["C", 0.8332, 0.9995, 0.0115], ["C", 0.6674, 0.165, 0.013], ["C", 0.8318, 0.4989, 0.0129], ["C", 0.9984, 0.8321, 0.0122], ["C", 0.0024, 0.3344, 0.0119], ["Si", 0.1654, 0.6665, 0.0518], ["Si", 0.3334, 0.9981, 0.0534], ["Si", 0.1653, 0.1667, 0.0528], ["Si", 0.3336, 0.5008, 0.0516], ["Si", 0.5009, 0.8343, 0.0518], ["Si", 0.5013, 0.3341, 0.0538], ["Si", 0.6664, 0.6665, 0.0517], ["Si", 0.8328, 0.9995, 0.0514], ["Si", 0.6675, 0.166, 0.0521], ["Si", 0.8336, 0.4999, 0.0519], ["Si", 0.9987, 0.8321, 0.0517], ["Si", 0.0008, 0.3342, 0.0513], ["C", 0.1667, 0.5, 0.0652], ["C", 0.3333, 0.8333, 0.0652], ["C", 0.1667, 1.0, 0.0652], ["C", 0.3333, 0.3333, 0.0652], ["C", 0.5, 0.6667, 0.0652], ["C", 0.5, 0.1667, 0.0652], ["C", 0.6667, 0.5, 0.0652], ["C", 0.8333, 0.8333, 0.0652], ["C", 0.6667, 1.0, 0.0652], ["C", 0.8333, 0.3333, 0.0652], ["C", 0.0, 0.6667, 0.0652], ["C", 0.0, 0.1667, 0.0652], ["Si", 0.1667, 0.5, 0.1046], ["Si", 0.3333, 0.8333, 0.1046], ["Si", 0.1667, 1.0, 0.1046], ["Si", 0.3333, 0.3333, 0.1046], ["Si", 0.5, 0.6667, 0.1046], ["Si", 0.5, 0.1667, 0.1046], ["Si", 0.6667, 0.5, 0.1046], ["Si", 0.8333, 0.8333, 0.1046], ["Si", 0.6667, 1.0, 0.1046], ["Si", 0.8333, 0.3333, 0.1046], ["Si", 0.0, 0.6667, 0.1046], ["Si", 0.0, 0.1667, 0.1046], ["C", 0.1667, 0.6667, 0.1177], ["C", 0.3333, 0.0, 0.1177], ["C", 0.1667, 0.1667, 0.1177], ["C", 0.3333, 0.5, 0.1177], ["C", 0.5, 0.8333, 0.1177], ["C", 0.5, 0.3333, 0.1177], ["C", 0.6667, 0.6667, 0.1177], ["C", 0.8333, 0.0, 0.1177], ["C", 0.6667, 0.1667, 0.1177], ["C", 0.8333, 0.5, 0.1177], ["C", 0.0, 0.8333, 0.1177], ["C", 0.0, 0.3333, 0.1177], ["Si", 0.1667, 0.6667, 0.1569], ["Si", 0.3333, 0.0, 0.1569], ["Si", 0.1667, 0.1667, 0.1569], ["Si", 0.3333, 0.5, 0.1569], ["Si", 0.5, 0.8333, 0.1569], ["Si", 0.5, 0.3333, 0.1569], ["Si", 0.6667, 0.6667, 0.1569], ["Si", 0.8333, 0.0, 0.1569], ["Si", 0.6667, 0.1667, 0.1569], ["Si", 0.8333, 0.5, 0.1569], ["Si", 0.0, 0.8333, 0.1569], ["Si", 0.0, 0.3333, 0.1569], ["C", 1.0, 0.5, 0.1698], ["C", 0.1667, 0.8333, 0.1698], ["C", 0.0, 0.0, 0.1698], ["C", 0.1667, 0.3333, 0.1698], ["C", 0.3333, 0.6667, 0.1698], ["C", 0.3333, 0.1667, 0.1698], ["C", 0.5, 0.5, 0.1698], ["C", 0.6667, 0.8333, 0.1698], ["C", 0.5, 1.0, 0.1698], ["C", 0.6667, 0.3333, 0.1698], ["C", 0.8333, 0.6667, 0.1698], ["C", 0.8333, 0.1667, 0.1698], ["Si", 1.0, 0.5, 0.2092], ["Si", 0.1667, 0.8333, 0.2092], ["Si", 0.0, 0.0, 0.2092], ["Si", 0.1667, 0.3333, 0.2092], ["Si", 0.3333, 0.6667, 0.2092], ["Si", 0.3333, 0.1667, 0.2092], ["Si", 0.5, 0.5, 0.2092], ["Si", 0.6667, 0.8333, 0.2092], ["Si", 0.5, 1.0, 0.2092], ["Si", 0.6667, 0.3333, 0.2092], ["Si", 0.8333, 0.6667, 0.2092], ["Si", 0.8333, 0.1667, 0.2092], ["C", 0.1667, 0.6667, 0.2223], ["C", 0.3333, 0.0, 0.2223], ["C", 0.1667, 0.1667, 0.2223], ["C", 0.3333, 0.5, 0.2223], ["C", 0.5, 0.8333, 0.2223], ["C", 0.5, 0.3333, 0.2223], ["C", 0.6667, 0.6667, 0.2223], ["C", 0.8333, 0.0, 0.2223], ["C", 0.6667, 0.1667, 0.2223], ["C", 0.8333, 0.5, 0.2223], ["C", 0.0, 0.8333, 0.2223], ["C", 0.0, 0.3333, 0.2223], ["H", 0.1667, 0.6667, 0.2445], ["H", 0.3333, 0.0, 0.2445], ["H", 0.1667, 0.1667, 0.2445], ["H", 0.3333, 0.5, 0.2445], ["H", 0.5, 0.8333, 0.2445], ["H", 0.5, 0.3333, 0.2445], ["H", 0.6667, 0.6667, 0.2445], ["H", 0.8333, 0.0, 0.2445], ["H", 0.6667, 0.1667, 0.2445], ["H", 0.8333, 0.5, 0.2445], ["H", 0.0, 0.8333, 0.2445], ["H", 0.0, 0.3333, 0.2445], ["O", 0.2066, 0.5384, 0.9127], ["O", 0.9532, 0.4726, 0.8491], ["O", 0.662, 0.3421, 0.6021], ["N", 0.1865, 0.3355, 0.9621], ["O", 0.7583, 0.4139, 0.7138], ["O", 0.7305, 0.6163, 0.8402], ["O", 0.6527, 0.3205, 0.9673], ["O", 0.5448, 0.5246, 0.6593], ["Sr", 0.4959, 0.3401, 0.8753], ["Sr", 0.8068, 0.2361, 0.8711], ["O", 0.7434, 0.4167, 0.7758], ["Lu", 0.3259, 0.1043, 0.709], ["Sr", 0.3249, 0.8144, 0.9301], ["N", 0.6862, 0.3325, 0.9073], ["O", 0.3501, 0.1681, 0.6047], ["Lu", 0.2652, 0.9556, 0.8709], ["Sr", 0.2733, 0.1777, 0.9474], ["Sr", 0.1501, 0.9914, 0.637], ["Lu", 0.8115, 0.9849, 0.9378], ["O", 0.1103, 0.0862, 0.7179], ["O", 0.8296, 0.1714, 0.9644], ["Lu", 0.494, 0.3326, 0.6344], ["O", 0.3725, 0.8215, 0.869], ["O", 0.9498, 0.1928, 0.9109], ["Sr", 0.7778, 0.6533, 0.6818], ["Lu", 0.8029, 0.9675, 0.6295], ["O", 0.6588, 0.0662, 0.6615], ["Lu", 0.7775, 0.2677, 0.6851], ["O", 0.4085, 0.3328, 0.7287], ["Lu", 0.6313, 0.1454, 0.6236], ["Sr", 0.2015, 0.5714, 0.8654], ["Sr", 0.1257, 0.2939, 0.819], ["Lu", 0.0223, 0.3174, 0.6269], ["O", 0.3377, 0.2043, 0.6675], ["O", 0.9745, 0.8428, 0.7873], ["Lu", 0.656, 0.1653, 0.9378], ["O", 0.1777, 0.866, 0.9656], ["Sr", 0.0065, 0.8206, 0.74], ["Lu", 0.0474, 0.3811, 0.9382], ["O", 0.8383, 0.9114, 0.6713], ["Sr", 0.9003, 0.6421, 0.8762], ["Sr", 0.9101, 0.3702, 0.7481], ["O", 0.121, 0.7995, 0.905], ["Lu", 0.3078, 0.8417, 0.7503], ["O", 0.3296, 0.6818, 0.9674], ["Sr", 0.5008, 0.2422, 0.7954], ["Lu", 0.5472, 0.597, 0.8196], ["Lu", 0.486, 0.6269, 0.6299], ["O", 0.3154, 0.9023, 0.7026], ["O", 0.9908, 0.5014, 0.9652], ["Lu", 0.9416, 0.1006, 0.6959], ["N", 0.6258, 0.8086, 0.6061], ["O", 0.8355, 0.6606, 0.9643], ["O", 0.2402, 0.1801, 0.7996], ["O", 0.205, 0.3699, 0.6037], ["O", 0.6938, 0.3458, 0.6525], ["O", 0.9978, 0.6772, 0.6593], ["Lu", 0.2218, 0.2114, 0.7564], ["O", 0.5065, 0.4618, 0.9671], ["O", 0.4868, 0.0154, 0.9654], ["N", 0.0075, 0.3107, 0.6741], ["O", 0.7509, 0.6911, 0.7303], ["Sr", 0.6725, 0.8165, 0.7623], ["Sr", 0.2507, 0.7267, 0.6227], ["O", 0.1143, 0.334, 0.768], ["Lu", 0.0335, 0.0847, 0.8873], ["O", 0.1041, 0.6459, 0.7403], ["O", 0.8235, 0.6677, 0.6033], ["O", 0.3526, 0.6522, 0.6619], ["Sr", 0.6213, 0.7818, 0.8835], ["Lu", 0.4471, 0.8845, 0.8268], ["Sr", 0.3184, 0.407, 0.6869], ["O", 0.0047, 0.9979, 0.9641], ["N", 0.0203, 0.5016, 0.6069], ["Lu", 0.201, 0.9557, 0.8034], ["Lu", 0.863, 0.5334, 0.6272], ["O", 0.6603, 0.8198, 0.9651], ["Sr", 0.921, 0.5958, 0.808], ["O", 0.4588, 0.7712, 0.7401], ["N", 0.2959, 0.0405, 0.7558], ["Sr", 0.1395, 0.6305, 0.6906], ["Sr", 0.4078, 0.5649, 0.9385], ["O", 0.5726, 0.548, 0.9062], ["O", 0.9531, 0.1221, 0.8509], ["O", 0.7881, 0.1233, 0.7187], ["Sr", 0.8735, 0.8939, 0.8271], ["O", 0.1533, 0.8432, 0.602], ["N", 0.4203, 0.0764, 0.8353], ["Sr", 0.3086, 0.5805, 0.7737], ["O", 0.3438, 0.486, 0.8392], ["O", 0.4663, 0.9677, 0.6023], ["Lu", 0.6756, 0.485, 0.9377], ["O", 0.6324, 0.9767, 0.915], ["Sr", 0.531, 0.8725, 0.693], ["Lu", 0.6378, 0.4737, 0.7437], ["O", 0.5282, 0.5393, 0.7774], ["N", 0.8796, 0.8793, 0.9062], ["O", 0.0819, 0.8723, 0.8455], ["N", 0.8208, 0.1634, 0.6069], ["O", 0.4929, 0.4808, 0.6022], ["N", 0.2731, 0.7885, 0.7964], ["Lu", 0.0005, 0.8215, 0.9378], ["N", 0.6114, 0.819, 0.8163], ["O", 0.2582, 0.1365, 0.8961], ["N", 0.9934, 0.0222, 0.6076]]}, "definitions": "The barrier for holes is the channel's valence edge less the insulator's, and that for electrons is the insulator's conduction edge less the channel's. By our own rule, the glass's valence edge passes over one filled level for every 20 anions, which in oxides usually puts it 0.2 to 0.7 eV under the highest, and with nitrogen can put it further. Its conduction edge passes over up to as many empty levels that are spread over fewer than ten atoms.", "run_times": ["r²SCAN and HSE06 on the channel's crystal (8 atoms): 8 s on 16 vCPUs (Intel Xeon).", "melt, quench and vibrations of the glass with PET-MAD, 6 runs (98 atoms): 769 to 1,859 s each on 4 vCPUs (AMD EPYC, Intel Xeon).", "r²SCAN relaxation of the glass in the DFT code, 6 runs (98 atoms): 240 to 735 s each on 16 vCPUs (AMD EPYC).", "levels of the glass in the DFT code, once with HSE06 and twice with dielectric-dependent PBE0, 6 runs (98 atoms): 498 to 1,019 s each on 16 vCPUs (AMD EPYC, Intel Xeon).", "melt and quench of the insulator on the channel with PET-MAD, 10 runs (273 atoms): 699 to 1,386 s each on 16 vCPUs (AMD EPYC, Intel Xeon).", "r²SCAN relaxation of the stack in the DFT code, 10 runs (369 atoms): 348 to 1,067 s each on 16 vCPUs (AMD EPYC, Intel Xeon)."]}